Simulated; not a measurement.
{"material": "amorphous Nb₀.₇Si₀.₃O₂.₃₅ on InAlAs₂", "family": "amorphous insulators on silicon, germanium and other cubic channels", "design": {"channel": "InAlAs2", "host": "Nb", "guest": "Si", "share": 0.3, "nitrogen": 0}, "what": "one cell of amorphous Nb₀.₇Si₀.₃O₂.₃₅", "formula": "Nb22O73Si9", "method": "Quenched from the melt with the learned potential PET-MAD, which also gave the vibrations, and relaxed with its cell in r²SCAN (our DFT code). The gap with vibrations is from one snapshot, so its difference from the gap at rest is noisy. A gap is at Γ. It passes over one filled level for every 20 anions, and up to as many empty ones that are spread over fewer than ten atoms. The number of empty levels that are passed over is 0 in r²SCAN, 0 in HSE06, and in dielectric-dependent PBE0 0 at rest and 1 in the snapshot. So those four gaps may not all end on the same level. With no empty level passed over in each, and the same filled ones, the gaps would be 3.51, 4.56, 5.68 and 5.48 eV. Our DFT code is version 0.2.0, and VASP is version 6.6.1, in our patched build r10. PET-MAD gives forces in two ways, as the gradient of its energy and by a quicker direct prediction, which needn't agree with it. This cell was quenched with the gradient, and the glasses in the method's own check against measurements with the direct forces. The optical permittivity is from r²SCAN in VASP.", "check_against_measurements": {"summary": "This method failed its check, against internal photoemission from one group on 12 channels and photoemission from seven groups on silicon. Between channels, a change in the insulator's conduction edge over the channel's valence edge was 0.68 eV off (root mean square), where 0.5 was allowed and predicting no change gives 0.70. A change of insulator was 0.69 eV off for electrons, against 0.64, and 0.87 for holes, against 0.92. Without silica, both were about twice as far off as predicting no change. Against internal photoemission, the conduction edges of insulators other than silica lay 0.5 eV too low on silicon, on average, and 0.5 eV too high on germanium. Barriers for holes were 0.7 eV too high on average, and Al₂O₃'s and HfO₂'s on silicon 0.9 to 2.3 eV too high. Nine of the alloy channels weren't compared, SiGe among them. The channel's gap, which the barrier for electrons subtracts, is unchecked, as are the density, the permittivity and the bonds.", "properties": {}}, "caveats": ["By our own rule, a cell is partly crystallised if its cations' strongest Bragg peak is over half a perfect crystal's. Glassy ones have 0.15 to 0.4 of it, and some lie between.", "The hybrid's gaps of these glasses can miss those of real films by about 2 eV either way. Silica's is 9.9 eV against a measured 8.9 (Afanas'ev and Stesmans, 2000)."], "quench_ps": 14.1, "partly_crystallised": false, "density_g_cm3": 3.543, "optical_permittivity_zz": 3.478, "gap_ev": {"r2scan": 3.506, "hse06": 4.558, "dielectric_dependent_pbe0": 5.677, "dielectric_dependent_pbe0_with_vibrations": 5.605}, "cations": {"Nb": {"anions_around": 5.364, "median_bond_angstrom": 1.937}, "Si": {"anions_around": 4.0, "median_bond_angstrom": 1.618}}, "largest_force_left_ev_angstrom": 0.036, "structure_from_learned_potential": {"lattice_angstrom": [[11.894, 0.0, 0.0], [0.0, 11.894, 0.0], [0.0, 0.0, 11.894]], "sites_fractional": [["O", 0.246, 0.1243, 0.9494], ["O", 0.73, 0.4686, 0.5572], ["Nb", 0.5959, 0.7359, 0.7415], ["O", 0.8718, 0.9886, 0.6851], ["Nb", 0.4415, 0.7826, 0.4734], ["O", 0.7924, 0.1144, 0.8656], ["O", 0.2541, 0.5727, 0.3642], ["O", 0.5958, 0.0538, 0.3733], ["O", 0.6571, 0.3173, 0.3735], ["O", 0.849, 0.8744, 0.505], ["O", 0.8106, 0.9736, 0.0544], ["O", 0.4294, 0.3235, 0.9046], ["Si", 0.3014, 0.2433, 0.2572], ["O", 0.8301, 0.6266, 0.3316], ["O", 0.8002, 0.7431, 0.1328], ["Nb", 0.2956, 0.2748, 0.9655], ["Nb", 0.0767, 0.4972, 0.0611], ["O", 0.9002, 0.2273, 0.6789], ["Si", 0.28, 0.4861, 0.2642], ["O", 0.2742, 0.0791, 0.5141], ["Nb", 0.8418, 0.383, 0.0099], ["O", 0.0323, 0.5883, 0.405], ["Nb", 0.0982, 0.7696, 0.9306], ["Nb", 0.8876, 0.8702, 0.1515], ["O", 0.7353, 0.2621, 0.0391], ["Si", 0.644, 0.0126, 0.2524], ["O", 0.231, 0.762, 0.824], ["O", 0.7005, 0.6124, 0.7237], ["O", 0.7608, 0.9449, 0.2778], ["O", 0.0669, 0.3849, 0.7547], ["O", 0.48, 0.7102, 0.3553], ["O", 0.6104, 0.1958, 0.5509], ["O", 0.0295, 0.0513, 0.4133], ["Nb", 0.6111, 0.3608, 0.5391], ["O", 0.1198, 0.0505, 0.105], ["O", 0.861, 0.3491, 0.8546], ["Si", 0.1296, 0.0559, 0.9678], ["Nb", 0.9274, 0.1145, 0.7634], ["O", 0.166, 0.2087, 0.272], ["O", 0.9884, 0.7486, 0.8415], ["O", 0.6102, 0.8011, 0.9013], ["Nb", 0.4833, 0.4572, 0.8113], ["Nb", 0.8048, 0.5857, 0.1851], ["O", 0.0829, 0.0905, 0.6819], ["Nb", 0.5364, 0.8614, 0.0245], ["O", 0.329, 0.251, 0.1238], ["O", 0.7931, 0.4059, 0.2015], ["Nb", 0.8903, 0.9863, 0.3871], ["O", 0.414, 0.9361, 0.4256], ["O", 0.2085, 0.2849, 0.5717], ["O", 0.6715, 0.1311, 0.1843], ["O", 0.5773, 0.3862, 0.7139], ["Si", 0.3277, 0.0358, 0.3974], ["Nb", 0.1055, 0.065, 0.2623], ["O", 0.4853, 0.4197, 0.5032], ["O", 0.1944, 0.3877, 0.9726], ["O", 0.7761, 0.5205, 0.022], ["O", 0.7959, 0.1013, 0.4429], ["O", 0.9843, 0.5057, 0.9172], ["Si", 0.6631, 0.0901, 0.4873], ["O", 0.071, 0.759, 0.5108], ["O", 0.2532, 0.2502, 0.773], ["O", 0.2999, 0.7286, 0.521], ["Si", 0.7785, 0.9149, 0.6203], ["Nb", 0.2235, 0.1341, 0.6572], ["O", 0.1602, 0.931, 0.9211], ["O", 0.3763, 0.5345, 0.1804], ["O", 0.9382, 0.8285, 0.3151], ["O", 0.4996, 0.7174, 0.0816], ["O", 0.551, 0.7487, 0.5865], ["Nb", 0.3243, 0.8866, 0.8268], ["O", 0.8458, 0.6581, 0.5575], ["Nb", 0.9334, 0.7062, 0.4365], ["Nb", 0.5162, 0.5582, 0.113], ["O", 0.1422, 0.6359, 0.0093], ["Nb", 0.1709, 0.6343, 0.4871], ["O", 0.0242, 0.1109, 0.9047], ["Nb", 0.7242, 0.0966, 0.0019], ["O", 0.3396, 0.455, 0.7429], ["O", 0.5286, 0.5055, 0.9687], ["O", 0.9809, 0.357, 0.0749], ["Si", 0.7908, 0.5612, 0.637], ["O", 0.6427, 0.5845, 0.1996], ["O", 0.4482, 0.8363, 0.7567], ["Si", 0.9515, 0.4395, 0.8031], ["O", 0.3709, 0.1442, 0.3226], ["O", 0.6706, 0.9856, 0.574], ["O", 0.9631, 0.5703, 0.1447], ["O", 0.2999, 0.0165, 0.7376], ["O", 0.1702, 0.5293, 0.6006], ["O", 0.5934, 0.0273, 0.9719], ["O", 0.5554, 0.3832, 0.166], ["Nb", 0.672, 0.3063, 0.2209], ["O", 0.9484, 0.0208, 0.2287], ["O", 0.3191, 0.3648, 0.3136], ["Nb", 0.2063, 0.3894, 0.6835], ["O", 0.227, 0.9809, 0.3162], ["O", 0.3943, 0.9018, 0.9736], ["O", 0.0107, 0.8334, 0.0682], ["O", 0.8973, 0.51, 0.7031], ["O", 0.7266, 0.8263, 0.7052], ["O", 0.496, 0.6129, 0.7829], ["O", 0.5702, 0.9308, 0.1726], ["O", 0.1695, 0.4684, 0.1873]]}, "structure_after_r2scan": {"lattice_angstrom": [[12.154, 0.346, 0.116], [0.346, 11.643, -0.249], [0.116, -0.249, 11.49]], "sites_fractional": [["O", 0.2285, 0.1226, 0.9307], ["O", 0.7395, 0.4732, 0.5515], ["Nb", 0.5956, 0.739, 0.7391], ["O", 0.8758, 0.9881, 0.6969], ["Nb", 0.4424, 0.7613, 0.4624], ["O", 0.7704, 0.1222, 0.8526], ["O", 0.2565, 0.5638, 0.3794], ["O", 0.5936, 0.0565, 0.3867], ["O", 0.6663, 0.3182, 0.3802], ["O", 0.8445, 0.8761, 0.5068], ["O", 0.8107, 0.975, 0.0432], ["O", 0.4285, 0.3279, 0.9065], ["Si", 0.3007, 0.2278, 0.2498], ["O", 0.8273, 0.638, 0.3389], ["O", 0.8006, 0.7475, 0.1274], ["Nb", 0.2957, 0.2683, 0.9512], ["Nb", 0.0775, 0.4946, 0.0724], ["O", 0.8724, 0.2253, 0.6489], ["Si", 0.2807, 0.4756, 0.2702], ["O", 0.2669, 0.0699, 0.4984], ["Nb", 0.8596, 0.3737, 0.0204], ["O", 0.0404, 0.5912, 0.4099], ["Nb", 0.1099, 0.7565, 0.9177], ["Nb", 0.8893, 0.871, 0.144], ["O", 0.7496, 0.2594, 0.0469], ["Si", 0.643, 0.0186, 0.2581], ["O", 0.2543, 0.7481, 0.8258], ["O", 0.7045, 0.6144, 0.7305], ["O", 0.7627, 0.951, 0.2752], ["O", 0.078, 0.3781, 0.7449], ["O", 0.47, 0.6712, 0.3391], ["O", 0.6, 0.2121, 0.562], ["O", 0.0249, 0.0517, 0.4159], ["Nb", 0.6167, 0.3765, 0.5454], ["O", 0.1153, 0.048, 0.0994], ["O", 0.8946, 0.3111, 0.8566], ["Si", 0.1186, 0.0551, 0.9573], ["Nb", 0.9122, 0.1363, 0.758], ["O", 0.1691, 0.202, 0.2761], ["O", 0.0178, 0.7232, 0.8142], ["O", 0.6041, 0.7996, 0.9097], ["Nb", 0.4829, 0.4656, 0.8219], ["Nb", 0.7985, 0.5927, 0.1856], ["O", 0.0748, 0.1243, 0.6765], ["Nb", 0.5242, 0.8749, 0.029], ["O", 0.3244, 0.2345, 0.1119], ["O", 0.797, 0.4122, 0.2046], ["Nb", 0.8891, 0.9897, 0.388], ["O", 0.4141, 0.9137, 0.4059], ["O", 0.224, 0.2939, 0.5593], ["O", 0.6624, 0.1361, 0.1864], ["O", 0.5888, 0.396, 0.7263], ["Si", 0.325, 0.0165, 0.3797], ["Nb", 0.1025, 0.0619, 0.2613], ["O", 0.4973, 0.4519, 0.5117], ["O", 0.1939, 0.3847, 0.9688], ["O", 0.7869, 0.5155, 0.02], ["O", 0.7893, 0.1068, 0.4495], ["O", 0.9794, 0.486, 0.9275], ["Si", 0.6604, 0.1004, 0.5003], ["O", 0.0677, 0.7743, 0.5143], ["O", 0.2686, 0.2507, 0.7635], ["O", 0.3031, 0.7329, 0.5252], ["Si", 0.7793, 0.9218, 0.6322], ["Nb", 0.2175, 0.1361, 0.6471], ["O", 0.154, 0.924, 0.9076], ["O", 0.3658, 0.5287, 0.1798], ["O", 0.9398, 0.828, 0.3101], ["O", 0.4788, 0.7355, 0.0959], ["O", 0.5542, 0.7389, 0.5747], ["Nb", 0.3206, 0.8875, 0.8232], ["O", 0.8621, 0.6539, 0.5722], ["Nb", 0.9339, 0.7082, 0.4412], ["Nb", 0.5039, 0.5788, 0.1346], ["O", 0.1432, 0.6223, 0.0054], ["Nb", 0.171, 0.6467, 0.4992], ["O", 0.0077, 0.107, 0.9043], ["Nb", 0.717, 0.0961, 0.9966], ["O", 0.3472, 0.461, 0.7419], ["O", 0.5213, 0.5193, 0.9847], ["O", 0.9917, 0.348, 0.0922], ["Si", 0.7987, 0.5576, 0.642], ["O", 0.644, 0.6011, 0.1986], ["O", 0.4523, 0.8487, 0.7517], ["Si", 0.9612, 0.4192, 0.8042], ["O", 0.3717, 0.1204, 0.3046], ["O", 0.6737, 0.0031, 0.5949], ["O", 0.9628, 0.5754, 0.1525], ["O", 0.2783, 0.0051, 0.7209], ["O", 0.1688, 0.5482, 0.6197], ["O", 0.5857, 0.0314, 0.9758], ["O", 0.5612, 0.3991, 0.1805], ["Nb", 0.6771, 0.3131, 0.222], ["O", 0.9457, 0.0239, 0.226], ["O", 0.325, 0.3501, 0.3122], ["Nb", 0.2186, 0.3982, 0.6798], ["O", 0.2238, 0.965, 0.3004], ["O", 0.3852, 0.9198, 0.974], ["O", 0.0092, 0.8263, 0.0524], ["O", 0.8904, 0.4893, 0.7147], ["O", 0.7217, 0.8307, 0.7087], ["O", 0.4981, 0.6215, 0.7856], ["O", 0.5687, 0.935, 0.1815], ["O", 0.1691, 0.4614, 0.1984]]}, "run_times": ["r²SCAN and HSE06 on the channel's crystal in our DFT code (8 atoms): 322 s on 16 vCPUs (Intel Xeon).", "melt and quench of the insulator on the channel with PET-MAD, 10 runs (244 atoms): 637 to 1,493 s each on 16 vCPUs (AMD EPYC, Intel Xeon).", "r²SCAN relaxation of the stack in our DFT code, 10 runs (244 atoms): 249 to 1,093 s each on 16 vCPUs (AMD EPYC, Intel Xeon).", "melt, quench and vibrations of the glass with PET-MAD, on its energy's gradient, 6 runs (104 atoms): 2,928 to 3,468 s each on 4 vCPUs (AMD EPYC, Intel Xeon).", "r²SCAN relaxation of the glass in our DFT code, 6 runs (104 atoms): 152 to 930 s each on 16 vCPUs (AMD EPYC, Intel Xeon).", "levels of the glass in our DFT code, once with HSE06 and twice with dielectric-dependent PBE0, 6 runs (104 atoms): 268 to 694 s each on 16 vCPUs (AMD EPYC, Intel Xeon)."]}